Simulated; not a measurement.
{"formula": "Ba2YO3F", "space_group": "P4/nmm", "property": "Seebeck coefficient against doping and temperature", "of": {"carriers": "holes"}, "method": {"name": "Boltzmann equation at a constant relaxation time, on r²SCAN's bands with spin–orbit coupling", "program": "The DFT code and BoltzTraP2 26.3.1", "known_error": "In our only tests with gaps over 1 eV in r²SCAN, on three oxides and TiCoSb, whose gaps reach 2.2 eV, it fell short of all 14 measured coefficients, typically by a third. Our checks add no k-points between the lines that a note describes, so a value can occasionally be off by several times what they show, above all where many bands cross near an edge, as in a supercell."}, "notes": ["Each mass is that of one parabolic band with as many holes and the same conductivity or Seebeck coefficient.", "While one sign of carrier conducts, the coefficient depends on how the relaxation time changes with energy, and not on its length. The second set of values has scattering in proportion to the density of states, which in doped crystals missed measurements by more, nearly always falling short, and sometimes had the wrong sign.", "Doping only moves the Fermi level in the static crystal's bands, which is crude at 10²¹ per cm³. Phonon drag and polarons are left out, and whether the crystal can be so doped or so heated isn't calculated.", "The remaining notes are on the crystal's structure and ground state.", "The gap in r²SCAN is typically 20 to 30% too narrow, by our tests."], "caution": "Some of these results are doubtful; see the notes after them.", "structure": {"origin_choice": 2, "cell": {"a": 4.367, "c": 13.661}, "sites": [["Ba", "2c", 0.25, 0.25, 0.1017], ["Ba", "2c", 0.25, 0.25, 0.38], ["Y", "2c", 0.25, 0.25, 0.7595], ["O", "2c", 0.25, 0.25, 0.919], ["O", "4f", 0.75, 0.25, 0.2642], ["F", "2c", 0.25, 0.25, 0.5746]], "relaxed_in": "r²SCAN", "starting_structure": "a calculated one, made by putting other elements into a structure from the Materials Project or the Crystallography Open Database and relaxing it with the learned potential PET-OMat"}, "values": {"net_doping_per_cm3": [1e+18, 1e+19, 1e+20, 1e+21], "seebeck_coefficient_microvolt_per_K": {"300 K": [604, 407, 220, 95], "600 K": [726, 529, 334, 164], "900 K": [790, 591, 394, 207]}, "seebeck_coefficient_with_scattering_by_density_of_states_microvolt_per_K": {"300 K": [538, 341, 155, 34], "600 K": [639, 441, 246, 77], "900 K": [704, 505, 309, 123]}, "seebeck_coefficient_by_axis_microvolt_per_K": {"a": {"300 K": [604, 407, 220, 95], "600 K": [726, 528, 334, 164], "900 K": [789, 591, 394, 206]}, "c": {"300 K": [568, 373, 203, 169], "600 K": [806, 608, 419, 263], "900 K": [917, 719, 522, 334]}}, "conductivity_over_relaxation_time_1e18_per_ohm_m_s": {"300 K": [0.018, 0.18, 1.8, 15], "600 K": [0.015, 0.14, 1.4, 12], "900 K": [0.011, 0.11, 1.1, 9.6]}, "conductivity_over_relaxation_time_by_axis_1e18_per_ohm_m_s": {"a": {"300 K": [0.027, 0.27, 2.6, 22], "600 K": [0.022, 0.22, 2.1, 19], "900 K": [0.016, 0.16, 1.6, 14]}, "c": {"300 K": [5.9e-05, 0.00057, 0.0048, 0.043], "600 K": [5.4e-05, 0.00054, 0.0054, 0.059], "900 K": [6.6e-05, 0.00066, 0.0067, 0.071]}}, "fermi_level_below_the_valence_band_top_eV": {"300 K": [-0.12, -0.06, 0.01, 0.12], "600 K": [-0.3, -0.18, -0.06, 0.09], "900 K": [-0.52, -0.35, -0.17, 0.03]}, "conductivity_mass_in_electron_masses": {"300 K": [1.5, 1.5, 1.6, 1.9], "600 K": [1.9, 1.9, 2.0, 2.3], "900 K": [2.6, 2.6, 2.6, 2.9]}, "seebeck_mass_in_electron_masses": {"300 K": [2.4, 2.4, 2.5, 3.4], "600 K": [3.0, 3.0, 3.1, 3.5], "900 K": [3.3, 3.3, 3.3, 3.4]}, "highest_power_factor_over_relaxation_time_1e10_W_per_m_K2_s": {"300 K": 13, "600 K": 34, "900 K": 41}, "doping_at_that_power_factor_per_cm3": {"300 K": 1e+21, "600 K": 1e+21, "900 K": 1e+21}, "seebeck_coefficient_at_that_power_factor_microvolt_per_K": {"300 K": 95, "600 K": 164, "900 K": 207}, "with_a_coefficient_of_at_least_100_microvolt_per_K": {"highest_power_factor_over_relaxation_time_1e10_W_per_m_K2_s": {"300 K": 13}, "doping_at_that_power_factor_per_cm3": {"300 K": 9e+20}, "seebeck_coefficient_at_that_power_factor_microvolt_per_K": {"300 K": 101}}, "gap_of_these_bands_eV": 3.83}, "ground_state": {"method": "r²SCAN", "program": "dft", "energy_above_hull_meV_per_atom": 7, "magnetic_order": "none"}, "notes_on_the_results": {"notes": ["The bands have a gap of 3.83 eV, against a gap of 3.88 eV without spin–orbit coupling.", "The sums count the calculated bands' states within 1.2 eV of the band edges, with BoltzTraP2's limit on the Fermi function's argument (fd._FD_XMAX) set to 60. For the second set, our script finds the mean squared velocity at each energy in bins of 0.005 meV, on up to eight randomly shifted k-meshes.", "BoltzTraP2 interpolated the bands from 270 k-points that symmetry leaves distinct, and misses further points near the edges by about 1 meV. The crystal's lattice planes lie up to 13.7 Å apart, so each k-point near a band edge was put on a line of 16 across the zone, at right angles to those planes. As a check, the sums were repeated with lines of half as many, and with a Fourier series that is smoother from one line to the next, each time with other random shifts. That changes the given tables of Seebeck coefficients and conductivities by 4% or less, with a coefficient's size taken as at least 86 μV/K and at most 500.", "The values without an axis are for grains of all orientations side by side. It can conduct under 5% as well along c as it does at best, so the coefficient there is of little use.", "The highest power factor is sought among the dopings of 10¹⁷ to 10²¹ per cm³ that give the coefficient the carriers' own sign, and leave the Fermi level within 0.5 eV of the gap. At 300, 600 and 900 K it is still rising at one of those limits. At 300 K its coefficient is under 100 μV/K in size, so the carriers' own conduction of heat would leave a poor thermoelectric."]}, "run_times": {"this_property": ["r²SCAN+SOC single point with band energies, 3 runs (14 atoms, 32 k-points): from 10 s (bands at 28 k-points) to 15 s (bands at 40 k-points) on 16 vCPUs (AMD EPYC), summing to 40 s.", "r²SCAN+SOC single point with band energies (14 atoms, 32 k-points, bands at 202 k-points): 57 s on 16 vCPUs (AMD EPYC).", "BoltzTraP2, band interpolation and Boltzmann transport, 3 runs (14 atoms, 16 bands): from 31 s to 33 s (both of those: 270 irreducible k-points) on 4 vCPUs (AMD EPYC), summing to 96 s.", "Together these used 32 vCPU-minutes."]}}